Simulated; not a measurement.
{"formula": "CsNpNbO6", "space_group": "Imma", "property": "magnetic ground state among collinear orders", "method": {"name": "r²SCAN", "program": "dft", "known_error": "On compounds of Ce, Yb and the actinides in our tests, it told rightly whether a magnet has a net moment or is an antiferromagnet in 29 of 41, and gave moments to 30 of 43 that have no magnetic order."}, "notes": ["The moments are spins alone, and a site's is that within a sphere whose radius is about 0.4 of its atom's shortest bond.", "A label such as O3 counts that element's sites, in the structure's order.", "The values with spin–orbit coupling rest on a further run, with no atom moved and the spins started along c. All the others leave it out. A small change in an actinide's spin doesn't show that the coupling matters little.", "A partly filled 5f shell has several states in r²SCAN, and a calculation can end in one that is up to 0.1 eV per atom above the lowest, with another gap and another ranking of the magnetic orders.", "The moments on neptunium are the spins alone, without the orbital moment, which opposes the spin and is usually as large or larger. The real moments on neptunium, and their order, may be quite different, or they may vanish.", "r²SCAN puts the filled 5f levels of neptunium too high and the empty ones too low, so the real gap may be much wider than r²SCAN's, as it was by 1.5 to 2 eV in our tests of three dioxides.", "With spin–orbit coupling a gap in r²SCAN is usually too narrow, so it needn't be nearer the real one than the gap without."], "caution": "Some of these results are doubtful; see the notes after them.", "structure": {"cell": {"a": 7.434, "b": 7.784, "c": 10.714}, "sites": [["Cs", "4e", 0, 0.25, 0.6166], ["Np", "4a", 0, 0, 0], ["Nb", "4c", 0.25, 0.25, 0.25], ["O", "4e", 0, 0.25, 0.3057], ["O", "4e", 0, 0.25, 0.9264], ["O", "16j", 0.1938, 0.067, 0.1254]], "relaxed_in": "r²SCAN", "starting_structure": "a calculated one from the Alexandria database"}, "values": {"magnetic_order": "antiferromagnetic", "kind_of_order_is_decided_in_this_method": true, "net_moment_μB_per_formula_unit": 0.0, "site_moments_μB": {"Np": [1.02, -1.02], "O3": [0.04, -0.04]}, "with_spin_orbit": {"sizes_of_spin_moments_μB": {"Np": 0.94}}, "without_it_on_the_same_k_points": {"sizes_of_spin_moments_μB": {"Np": 1.02}}, "list_of_orders": [{"order": "the ground state's order (spins opposed in all of the Np–Np pairs at 3.89 Å, none at 6.52 Å and none at 7.43 Å)", "energy_meV_per_magnetic_atom": -5.9}, {"order": "spins opposed in all of the Np–Np pairs at 3.89 Å, half at 6.52 Å and all at 7.43 Å", "energy_meV_per_magnetic_atom": -5.4}, {"order": "spins opposed in all of the Np–Np pairs at 3.89 Å, all at 6.52 Å and none at 7.43 Å", "energy_meV_per_magnetic_atom": -4.7}, {"order": "spins opposed in half of the Np–Np pairs at 3.89 Å, half at 6.52 Å and all at 7.43 Å", "energy_meV_per_magnetic_atom": -2.9}, {"order": "parallel spins", "energy_meV_per_magnetic_atom": 0}]}, "ground_state": {"method": "r²SCAN", "program": "dft", "energy_above_hull_meV_per_atom": 0}, "notes_on_the_results": {"notes": ["By their coarse meshes of k-points, the list's energies can be several meV off.", "Spins are opposed in all of the Np–Np pairs at 3.89 Å. The spins form alternating (010) layers, 3.9 Å apart.", "This is the lowest state found from nine collinear starts. The list's distances and energies, per Np, are from rougher runs with fewer k-points, on the structure relaxed from parallel spins. With the full k-points, and relaxed only where that promised a gain, this state lies 5.9 meV per Np below parallel spins. Relaxing this order promised next to no gain, so its structure is the one to which the parallel start relaxed. The list leaves out further states, from −2.9 up.", "The ground state's band edges weren't searched for again with spin–orbit coupling, so its gap with that may be too wide."]}}